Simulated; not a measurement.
{"formula": "Sc3SiC", "space_group": "P4/mbm", "property": "Bader charges", "method": {"name": "r²SCAN, with Bader's analysis of the density", "program": "our DFT code", "known_error": "In our tests on over 100 crystals, our DFT code's and VASP's mean charges of an element differed by 0.01 e in the median, and by about 0.3 e at most, in perchlorates, where our DFT code's match a calculation with all the electrons."}, "notes": ["A Bader charge is not an oxidation state: in a salt it's usually smaller, and in an alloy it also counts how the atoms share the space.", "Our own script averages the atoms' charges, and gives any maximum of the density on a bond between two like atoms of a non-metal or metalloid to those atoms.", "Electrons between the atoms, as in an electride, count as an atom's unless the density has a maximum there."], "structure": {"cell": {"a": 6.243, "c": 4.43}, "sites": [["Sc", "2a", 0, 0, 0], ["Sc", "4h", 0.2306, 0.7306, 0.5], ["Si", "2d", 0, 0.5, 0], ["C", "2b", 0, 0, 0.5]], "relaxed_in": "r²SCAN", "starting_structure": "a calculated one from the Alexandria database"}, "values": {"mean_charges_e": {"Sc": 1.55, "Si": -2.29, "C": -2.35}, "mean_basin_volumes_Å3": {"Sc": 11.4, "Si": 35.5, "C": 16.7}}, "ground_state": {"method": "r²SCAN", "program": "our DFT code", "energy_above_hull_meV_per_atom": 0, "magnetic_order": "none"}, "run_times": {"this_property": ["Our DFT code, r²SCAN single point with Bader charges (10 atoms, 504 k-points): 19 s on 4 vCPUs (AMD EPYC)."]}}